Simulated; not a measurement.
{"formula": "NaSn2VBr8", "space_group": "P2/m", "property": "orbital make-up of the electronic states", "method": {"name": "r²SCAN+U+rVV10 (U = 1 eV on V), with Löwdin's projections of the states", "program": "our DFT code", "known_error": "In our tests on eleven compounds of Cr to Ni, VASP's U, which acts on other orbitals than our DFT code's, gave the d states 1 to 9 points more of the valence edge, in one made the lowest empty state another band's, and moved the d states' centre up by up to 0.4 eV and the anion's p down by up to 0.6 in the five where those were compared, while another choice of orbitals often changes a share by 10 to 60% of itself."}, "notes": ["Our DFT code projects the states on free atoms' orbitals, made orthogonal by Löwdin's method, and our own script averages over energy, so counts and shares are approximate.", "A shell's centre is the mean energy of the middle 80% of its filled states, over all its element's atoms, and its marks are the means around their 10% and 90% points. Its count includes its share of the bonds, so a formally empty shell has one too.", "Energies are from the valence-band top, and states are counted down to −17 eV. A shell may have gaps between its marks, so its centre is a mean and needn't be a level. Weight in a distant band can pull a mark far out, and the centre too.", "The U lowers the filled states of the shell that it acts on and raises the empty ones, so these figures depend on its size.", "The shares of the highest filled and the lowest empty state are means over any states that are degenerate with them. Those within 0.3 eV can differ, since a flatter band nearby can outweigh that state.", "The rest of the states lies in shells that aren't named, such as most elements' outer s, or in no orbital, as between the atoms. Most metals' empty p shells aren't projected on, so their neighbours' counts and shares take in part of that weight.", "These states are calculated without spin–orbit coupling, which would split Br 4p and Sn 5p.", "The remaining notes are on the crystal's structure and ground state.", "In our tests on five chlorides and bromides, the gap in r²SCAN with a U was up to 1.5 eV too narrow.", "r²SCAN+U+rVV10 can choose the wrong magnetic order, or give one to a crystal that really has none."], "caution": "The crystal's structure or ground state is in some doubt; see the notes after the results.", "values": {"filled_shells": {"Sn 5s": {"electrons_per_atom": 1.9, "centre_eV": -5.16, "lower_mark_eV": -7.6, "upper_mark_eV": -0.4}, "Sn 5p": {"electrons_per_atom": 1.5, "centre_eV": null, "lower_mark_eV": null, "upper_mark_eV": -1.9}, "V 3d": {"electrons_per_atom": 3.4, "centre_eV": -2.16, "lower_mark_eV": -4.1, "upper_mark_eV": -0.6}, "Br 4p": {"electrons_per_atom": 5.4, "centre_eV": -2.41, "lower_mark_eV": -4.1, "upper_mark_eV": -1.0}}, "shares_within_0.3_eV_of_the_valence_band_top_percent": {"Br 4p": 68, "Sn 5s": 23, "V 3d": 5, "Sn 5p": 1, "the rest": 1}, "shares_within_0.3_eV_of_the_conduction_band_bottom_percent": {"V 3d": 82, "Br 4p": 16, "Sn 5p": 1, "Sn 5s": 1, "the rest": 1}, "shares_of_the_highest_filled_state_percent": {"Br 4p": 71, "Sn 5s": 26, "V 3d": 2, "Sn 5p": 1, "the rest": 1}, "shares_of_the_lowest_empty_state_percent": {"V 3d": 85, "Br 4p": 11, "Sn 5p": 2, "the rest": 1}}, "structure": {"cell": {"a": 6.479, "b": 8.123, "c": 6.975, "beta": 92.6}, "sites": [["Na", "1a", 0, 0, 0], ["Sn", "2l", 0.5, 0.2609, 0.5], ["V", "1b", 0, 0.5, 0], ["Br", "2m", 0.266, 0, 0.6475], ["Br", "2n", 0.1938, 0.5, 0.695], ["Br", "4o", 0.2411, 0.2717, 0.1372]], "relaxed_in": "r²SCAN+U+rVV10 (U = 1 eV on V)", "starting_structure": "a calculated one from the Alexandria database"}, "ground_state": {"method": "r²SCAN+U+rVV10", "program": "our DFT code", "energy_above_hull_meV_per_atom": 67, "magnetic_order": "antiferromagnetic"}, "notes_on_the_results": {"notes": ["Part of Sn 5p lies far down, among the s bands, which pull its lower mark down to −14.6 eV, and can pull its centre too, which comes out at −4.50 eV, so neither is given as a value.", "The remaining notes are on the crystal's structure and ground state.", "The electrons with a U may settle in several states, and this is the lowest that a search found in this cell."]}, "run_times": {"this_property": ["Our DFT code, r²SCAN+U+rVV10 single point with density of states (24 atoms, 45 k-points, 288-point k-mesh for the density of states, spin-polarised): 3.2 min on 16 vCPUs (Intel Xeon)."]}}